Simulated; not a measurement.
{"formula": "HfZrTiPd4As4", "space_group": "Pm", "property": "electric field gradients and quadrupole couplings", "method": {"name": "r²SCAN", "program": "dft", "known_error": "In our tests on 74 crystals, 83 quadrupole couplings of various elements lay typically 10% from the measured ones, and within 25% four times in five, though small ones can be far off."}, "notes": ["The gradients are for atoms at rest. Vzz is the tensor's principal value of largest size. A coupling is the size of eQVzz/h, for the isotope's tabulated quadrupole moment Q (Stone, IAEA, INDC(NDS)-0833, 2021). A site's number counts its element's sites in the structure's order.", "Spin–orbit coupling is left out, which can move the gradients at and beside Hf. In our tests it moved some heavy elements' by next to nothing, and Bi's in Bi₂Se₃ by over half."], "caution": "Some of these results are doubtful; see the notes after them.", "values": {"sites": {"Hf": {"Vzz_1e21_V_per_m2": -9.07, "asymmetry": 0.09, "isotope": "177Hf", "quadrupole_coupling_size_MHz": 739, "highest_NQR_line_MHz": 158}, "Zr": {"Vzz_1e21_V_per_m2": 4.32, "asymmetry": 0.79, "isotope": "91Zr", "quadrupole_coupling_size_MHz": 18.4, "highest_NQR_line_MHz": 5.03}, "Ti": {"Vzz_1e21_V_per_m2": -1.39, "asymmetry": 0.41, "isotope": "49Ti", "quadrupole_coupling_size_MHz": 8.3, "highest_NQR_line_MHz": 1.75}, "Pd1": {"Vzz_1e21_V_per_m2": null}, "Pd2": {"Vzz_1e21_V_per_m2": null}, "Pd3": {"Vzz_1e21_V_per_m2": null}, "Pd4": {"Vzz_1e21_V_per_m2": null}, "As1": {"Vzz_1e21_V_per_m2": -15.7, "asymmetry": 0.68, "Vzz_axis": "towards a neighbouring Hf", "isotope": "75As", "quadrupole_coupling_size_MHz": 118, "highest_NQR_line_MHz": 63.6}, "As2": {"Vzz_1e21_V_per_m2": -4.33, "asymmetry": 0.15, "Vzz_axis": "along b", "isotope": "75As", "quadrupole_coupling_size_MHz": 32.6, "highest_NQR_line_MHz": 16.3}, "As3": {"Vzz_1e21_V_per_m2": 5.35, "asymmetry": 0.9, "Vzz_axis": "at 31° to its shortest bond (to Pd)", "isotope": "75As", "quadrupole_coupling_size_MHz": 40.2, "highest_NQR_line_MHz": 22.7}, "As4": {"Vzz_1e21_V_per_m2": 10.6, "asymmetry": 0.18, "Vzz_axis": "towards a neighbouring Pd", "isotope": "75As", "quadrupole_coupling_size_MHz": 79.8, "highest_NQR_line_MHz": 40.1}}}, "structure": {"cell": {"a": 6.519, "b": 3.891, "c": 7.653, "beta": 90.32}, "sites": [["Hf", "1a", 0, 0, 0], ["Zr", "1b", 0.4277, 0.5, 0.4942], ["Ti", "1a", 0.509, 0, 0.8705], ["Pd", "1a", 0.1088, 0, 0.6234], ["Pd", "1a", 0.5978, 0, 0.2431], ["Pd", "1b", 0.3236, 0.5, 0.1229], ["Pd", "1b", 0.8166, 0.5, 0.743], ["As", "1a", 0.1837, 0, 0.3065], ["As", "1a", 0.7082, 0, 0.5625], ["As", "1b", 0.2289, 0.5, 0.8104], ["As", "1b", 0.7229, 0.5, 0.0604]], "relaxed_in": "r²SCAN", "starting_structure": "a calculated one from the Open Quantum Materials Database"}, "ground_state": {"method": "r²SCAN", "program": "dft", "energy_above_hull_meV_per_atom": 17, "magnetic_order": "none"}, "notes_on_the_results": {"notes": ["In 10²¹ V/m², Vzz comes out as −3.13 (asymmetry 0.15) at Pd1, −2.55 (asymmetry 0.01) at Pd2, +2.7 (asymmetry 0.14) at Pd3 and +1.74 (asymmetry 0.56) at Pd4. That isn't given as a value, since it's what is left of large parts that cancel, on which our codes have disagreed.", "By Löwdin's projections, As1's p orbital along the axis of Vzz holds 1.35 electrons, and the two across it 1.19 each on average; As3's p orbital along the axis of Vzz holds 1.27 electrons, and the two across it 1.31 each on average; As4's p orbital along the axis of Vzz holds 1.21 electrons, and the two across it 1.31 each on average. These counts move charge from anions to cations, so they compare only between sites with like neighbours, and to about 0.03 electron. In our tests an imbalance of under 0.2 electron followed the gradient poorly.", "At Hf, Zr and Ti, a coarser mesh of k-points may change the gradient by up to a quarter, or by 0.04 × 10²¹ V/m² where it is small.", "Where the asymmetry is near 1, Vzz's sign and axis say little."]}, "run_times": {"this_property": ["r²SCAN single point with electric field gradients, 2 runs (11 atoms): 41 s (448 k-points) and 78 s (924 k-points) on 16 vCPUs (Intel Xeon).", "r²SCAN single point (11 atoms, 448 k-points): 39 s on 16 vCPUs (AMD EPYC).", "Together these used 42 vCPU-minutes."]}}